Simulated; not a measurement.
{"formula": "Ta2Pd3Pt2", "space_group": "C2/m", "property": "relaxed structure and formation energy", "method": {"name": "r²SCAN", "program": "dft", "known_error": "On alloys and other crystals with few anions or none in our tests, it missed measured formation enthalpies by 0.05 eV per atom and volumes by 1.5% on average. Its competing phases and elements may have used any of our builds. Put on one zero, their energies agreed within 0.13 meV per atom in nine of ten, but about one magnetic run in fifty ended in another state."}, "notes": ["A learned potential took the relaxation's first steps, and DFT finished it. No distortion of lower symmetry was looked for, except any that an order of spins or orbitals brings, so the crystal may be unstable against one.", "The values with spin–orbit coupling rest on a further run, with no atom moved. All the others leave it out.", "The hull is built from a list of measured and predicted phases of these elements, in the same method. Most of those were relaxed by a learned potential and then loosely by DFT, which in a few left the potential's cell as it was.", "In our tests the cohesive energies of 22 transition metals missed by 0.4 eV per atom on average, and a compound carries its elements' errors in proportion.", "The states at the Fermi level are averaged over about 0.1 eV.", "A label such as Pd1 counts that element's sites, in the structure's order.", "The formation energy is relative to bcc Ta, fcc Pd (ferromagnetic in r²SCAN, unlike the real metal; the moments lower that metal by about 10 meV per Pd atom) and fcc Pt.", "Our list of phases has no other structure of this formula, so none was compared."], "values": {"formation_energy_eV_per_atom": -0.626, "energy_above_hull_meV_per_atom": 9, "cohesive_energy_eV_per_atom": 6.28, "band_gap_eV": 0.0, "states_at_fermi_level_per_eV_per_atom": 0.45, "unenhanced_sommerfeld_coefficient_mJ_per_K2_per_mol_of_atoms": 1.07, "density_g_per_cm3": 16.4, "volume_Å3_per_atom": 15.5, "magnetic_order": "none", "formation_energy_with_spin_orbit_eV_per_atom": -0.624, "band_gap_with_spin_orbit_eV": 0.0, "states_at_fermi_level_with_spin_orbit_per_eV_per_atom": 0.45, "dimensions_of_bonding": 3, "is_polar": false, "nearest_neighbours_Å": {"Pd–Pd": 2.73, "Pt–Pt": 2.73, "Ta–Pd": 2.74}, "neighbours": {"Ta": "6 Pd at 2.74 to 2.88 Å, 5 Pt (2 at 2.76 and 3 at 2.82 Å) and 1 Ta at 3.04 Å [cuboctahedron]", "Pd1": "4 Ta at 2.75 Å, 6 Pd (4 at 2.76 and 2 at 2.83 Å) and 2 Pt at 2.86 Å [cuboctahedron]", "Pd2": "5 Pd (2 at 2.73, 2 at 2.76 and 1 at 2.83 Å), 4 Ta (2 at 2.74, 1 at 2.76 and 1 at 2.88 Å) and 3 Pt (2 at 2.80 and 1 at 2.94 Å) [cuboctahedron]", "Pt": "3 Pt (1 at 2.73 and 2 at 2.86 Å), 5 Ta (2 at 2.76 and 3 at 2.82 Å) and 4 Pd (2 at 2.80, 1 at 2.86 and 1 at 2.94 Å) [cuboctahedron]"}, "lowest_mixture_of_other_formulas": [{"formula": "TaPd2Pt", "space_group": "I-4m2", "share_of_atoms": 0.571, "formation_energy_eV_per_atom": -0.613, "structure_is_by_analogy": true}, {"formula": "TaPdPt", "space_group": "Ama2", "share_of_atoms": 0.429, "formation_energy_eV_per_atom": -0.664, "structure_is_by_analogy": true}], "energy_above_that_mixture_meV_per_atom": 9}, "structure": {"cell": {"a": 9.001, "b": 3.806, "c": 6.378, "beta": 96.78}, "sites": [["Ta", "4i", 0.419, 0, 0.2771], ["Pd", "2a", 0, 0, 0], ["Pd", "4i", 0.288, 0, 0.8626], ["Pt", "4i", 0.1368, 0, 0.4283]], "relaxed_in": "r²SCAN", "before_relaxation": {"source": "a guess, made by putting other elements into another crystal's structure, and relaxing or resizing it with learned potentials", "space_group": "C2/m", "cell": {"a": 8.957, "b": 3.83, "c": 6.37, "beta": 96.85}, "sites": [["Ta", "4i", 0.4172, 0, 0.2786], ["Pd", "2a", 0, 0, 0], ["Pd", "4i", 0.2893, 0, 0.8615], ["Pt", "4i", 0.1361, 0, 0.4249]]}}, "notes_on_the_results": {"notes": ["The relaxed crystal is itself among the listed phases, one built by analogy with a form of Ta₂Ni₃Pt₂.", "No lower state came from starting with parallel or opposed spins."]}, "run_times": {"relaxation_and_ground_state": ["The learned potential PET-MAD, first guess at the structure, which DFT may not use (7 atoms): 12 s on 4 vCPUs (Intel Xeon).", "r²SCAN single point, 7 runs (7 atoms): from 10 s (300 k-points, light settings) to 27 s (810 k-points) on 4 vCPUs (AMD EPYC), summing to 2.1 min.", "r²SCAN single point, 4 runs (14 atoms, 150 k-points, spin-polarised, light settings): 12 to 20 s each on 16 vCPUs (AMD EPYC), summing to 60 s.", "r²SCAN relaxation, 2 runs (7 atoms): 9 s (360 k-points, 6 steps) and 14 s (810 k-points, 5 steps) on 16 vCPUs (AMD EPYC).", "r²SCAN single point with band energies (7 atoms, 400 k-points, bands at 543 k-points): 13 s on 16 vCPUs (AMD EPYC).", "r²SCAN single point with density of states (7 atoms, 240 k-points, 1,920-point k-mesh for the density of states): 10 s on 16 vCPUs (AMD EPYC).", "r²SCAN+SOC single point with density of states (7 atoms, 240 k-points, 1,920-point k-mesh for the density of states): 32 s on 16 vCPUs (AMD EPYC).", "Together these used 46 vCPU-minutes."]}}